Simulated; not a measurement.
{"formula": "SrGa12O19", "space_group": "P6_3/mmc", "property": "electronic permittivity and Born charges", "method": {"name": "HSE06 perturbation theory, with the ions held, on the structure from r²SCAN", "program": "dft", "known_error": "In our tests of HSE06 on 19 crystals without moments, the electronic permittivity was typically 2% from the measured one, and at worst 35% too low."}, "notes": ["The indices and the reflectance, at normal incidence, hold well below the gap and above the vibrations, and the polarisability is by Clausius and Mossotti's relation. A single permittivity is a mean over directions, and the single index and the reflectance follow from the mean electronic permittivity. The principal indices are listed lowest first, and the birefringence is their spread.", "Tensors have x along a and y in the plane of a and b, and a Born tensor is that of the atom at its site's listed position, with a row for each direction of the field. An element's sites are numbered in the structure's order.", "The remaining notes are on the crystal's structure and ground state.", "The gap in r²SCAN is typically 20 to 30% too narrow, by our tests."], "caution": "Some of these results are doubtful; see the notes after them.", "structure": {"cell": {"a": 5.799, "c": 22.78}, "sites": [["Sr", "2c", "1/3", "2/3", 0.25], ["Ga", "2a", 0, 0, 0], ["Ga", "2b", 0, 0, 0.25], ["Ga", "4f", "1/3", "2/3", 0.5273], ["Ga", "4f", "1/3", "2/3", 0.69], ["Ga", "12k", 0.1681, 0.3362, 0.1095], ["O", "4e", 0, 0, 0.1501], ["O", "4f", "1/3", "2/3", 0.0553], ["O", "6h", 0.8177, 0.6354, 0.25], ["O", "12k", 0.1554, 0.3108, 0.5526], ["O", "12k", 0.4955, 0.991, 0.1502]], "relaxed_in": "r²SCAN", "starting_structure": "a calculated one from the Materials Cloud three-dimensional crystals database, as copied in the data set Massive Atomic Diversity"}, "values": {"electronic_permittivity": 3.71, "refractive_index": 1.93, "principal_refractive_indices": [1.911, 1.933, 1.933], "birefringence": 0.022, "reflectance_below_the_gap": 0.1, "electronic_polarisability_Å3_per_formula_unit": 37.6, "electronic_permittivity_tensor": [[3.74, 0, 0], [0, 3.74, 0], [0, 0, 3.65]], "born_charges_e": [{"site": "Sr", "mean": 2.64, "tensor": [[2.52, 0, 0], [0, 2.52, 0], [0, 0, 2.88]]}, {"site": "Ga1", "mean": 3.16, "tensor": [[3.15, 0, 0], [0, 3.15, 0], [0, 0, 3.18]]}, {"site": "Ga2", "mean": 3.19, "tensor": [[2.97, 0, 0], [0, 2.97, 0], [0, 0, 3.61]]}, {"site": "Ga3", "mean": 3.03, "tensor": [[3.07, 0, 0], [0, 3.07, 0], [0, 0, 2.94]]}, {"site": "Ga4", "mean": 3.5, "tensor": [[3.44, 0, 0], [0, 3.44, 0], [0, 0, 3.62]]}, {"site": "Ga5", "mean": 3.14, "tensor": [[3.18, 0, 0], [0, 3.37, 0.06], [0, 0.11, 2.87]]}, {"site": "O1", "mean": -2.15, "tensor": [[-2.05, 0, 0], [0, -2.05, 0], [0, 0, -2.35]]}, {"site": "O2", "mean": -2.18, "tensor": [[-1.93, 0, 0], [0, -1.93, 0], [0, 0, -2.66]]}, {"site": "O3", "mean": -2.23, "tensor": [[-1.71, 0, 0], [0, -2.92, 0], [0, 0, -2.05]]}, {"site": "O4", "mean": -2.16, "tensor": [[-1.93, 0, 0], [0, -2.57, 0.17], [0, 0.22, -1.99]]}, {"site": "O5", "mean": -2.1, "tensor": [[-2.08, 0, 0], [0, -2.23, -0.42], [0, -0.48, -1.98]]}]}, "ground_state": {"method": "r²SCAN", "program": "dft", "energy_above_hull_meV_per_atom": 0, "magnetic_order": "none"}, "notes_on_the_results": {"notes": ["The field's k-mesh was a little too coarse. So HSE06's response is corrected by two thirds of the change that r²SCAN shows from that mesh to a converged one, since HSE06's electronic permittivity changed by about that share in our tests. Uncorrected, the mean electronic permittivity is 3.70.", "The structure's stability wasn't tested in HSE06. In r²SCAN a vibration at Γ is imaginary, at 45i cm⁻¹."]}, "run_times": {"this_property": ["HSE06 single point (64 atoms, 9 k-points): 2.9 min on 16 vCPUs (AMD EPYC).", "HSE06 DFPT permittivity and Born charges with their ground state (64 atoms, 9 k-points): 17 min on 32 vCPUs (AMD EPYC).", "r²SCAN DFPT permittivity and Born charges with their ground state, 2 runs (64 atoms): 3.1 min (9 k-points) and 12 min (50 k-points, 72-point k-mesh for the field's response in a reduced basis) on 16 vCPUs (AMD EPYC).", "Together these used 14 vCPU-hours."]}}